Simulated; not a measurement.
{"formula": "LiTlSrO3", "space_group": "P2_1/m", "property": "Bader charges", "method": {"name": "r²SCAN, with Bader's analysis of the density", "program": "our DFT code", "known_error": "In our tests on over 100 crystals, our DFT code's and VASP's mean charges of an element differed by 0.01 e in the median, and by about 0.3 e at most, in perchlorates, where our DFT code's match a calculation with all the electrons."}, "notes": ["Sites are numbered by element in the order of the structure's list, and are given only where an element's atoms differ by 0.05 e or more.", "A Bader charge is not an oxidation state: in a salt it's usually smaller, and in an alloy it also counts how the atoms share the space.", "Our own script averages the atoms' charges, and gives any maximum of the density on a bond between two like atoms of a non-metal or metalloid to those atoms.", "The values leave out spin–orbit coupling.", "The remaining notes are on the crystal's structure and ground state.", "The gap in r²SCAN is typically 20 to 30% too narrow, by our tests."], "values": {"mean_charges_e": {"Li": 0.87, "Tl": 1.47, "Sr": 1.6, "O": -1.31}, "charges_of_unlike_sites_e": {"O1": -1.34, "O2": -1.19, "O3": -1.41}, "mean_basin_volumes_Å3": {"Li": 2.6, "Tl": 16.5, "Sr": 17.0, "O": 15.6}}, "structure": {"cell": {"a": 7.041, "b": 3.422, "c": 7.119, "beta": 103.68}, "sites": [["Li", "2e", 0.0888, 0.25, 0.0923], ["Tl", "2e", 0.6673, 0.25, 0.6725], ["Sr", "2e", 0.1854, 0.25, 0.727], ["O", "2e", 0.1096, 0.25, 0.3605], ["O", "2e", 0.5655, 0.25, 0.3445], ["O", "2e", 0.8162, 0.25, 0.9829]], "relaxed_in": "r²SCAN", "starting_structure": "a calculated one from the Alexandria database"}, "ground_state": {"method": "r²SCAN", "program": "our DFT code", "energy_above_hull_meV_per_atom": 27, "magnetic_order": "none"}, "run_times": {"this_property": ["Our DFT code, r²SCAN single point with Bader charges (12 atoms, 252 k-points): 33 s on 4 vCPUs (Intel Xeon)."]}}